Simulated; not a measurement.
{"formula": "Li4MgPt2Zn", "space_group": "P-4m2", "property": "orbital make-up of the electronic states", "method": {"name": "r²SCAN, with Löwdin's projections of the states", "program": "our DFT code", "known_error": "In our tests on 61 crystals, our DFT code and VASP agreed within 0.05 eV on a centre and 1 point on a share nine times in ten, but another choice of orbitals often changes a share by 10 to 60% of itself, and typically moves a centre by 0.1 eV, or by 0.3 for an early metal's d and 0.7 for a metal's p."}, "notes": ["Our DFT code projects the states on free atoms' orbitals, made orthogonal by Löwdin's method, and our own script averages over energy, so counts and shares are approximate.", "A shell's centre is the mean energy of the middle 80% of its filled states, over all its element's atoms, and its marks are the means around their 10% and 90% points. Its count includes its share of the bonds, so a formally empty shell has one too.", "In our tests against measurement (in arXiv:1505.05245 and arXiv:2007.11150), r²SCAN put the d states of Zn and Cd 1.6 to 3.2 eV too high.", "Energies are from the Fermi level, and states are counted down to −12 eV, or −17 for Zn 3d. A shell may have gaps between its marks, so its centre is a mean and needn't be a level. Weight in a distant band can pull a mark far out, and the centre too.", "Densities of states are of both spins, and are converged to about 5%, except beside narrow peaks and in dips. Those at the Fermi level are averaged over about 0.1 eV, so beside a steep edge they take in its tail.", "These states are calculated without spin–orbit coupling, which would split Pt 5d."], "caution": "Some of these results are doubtful; see the notes after them.", "values": {"filled_shells": {"Pt 5d": {"electrons_per_atom": 9.5, "centre_eV": -3.0, "lower_mark_eV": -3.9, "upper_mark_eV": -2.2}, "Zn 3d": {"electrons_per_atom": 10.0, "centre_eV": -7.2, "lower_mark_eV": -7.3, "upper_mark_eV": -7.0}}, "states_at_the_fermi_level_per_eV_per_atom": 0.27, "mean_states_per_eV_per_atom_in_ranges_from_the_fermi_level": {"−1.5 to 0 eV": 0.24, "−0.3 to 0 eV": 0.27, "0 to 0.3 eV": 0.27, "0 to 1.5 eV": 0.3}, "shares_at_the_fermi_level_percent": {"Pt 5d": 12, "the rest": 88}, "states_at_the_fermi_level_per_eV_per_atom_of_its_element": {"Pt 5d": 0.13, "Zn 3d": 0.007}}, "structure": {"cell": {"a": 4.282, "c": 6.262}, "sites": [["Li", "1a", 0, 0, 0], ["Li", "1c", 0.5, 0.5, 0.5], ["Li", "2g", 0, 0.5, 0.2706], ["Mg", "1b", 0.5, 0.5, 0], ["Pt", "2g", 0, 0.5, 0.7377], ["Zn", "1d", 0, 0, 0.5]], "relaxed_in": "r²SCAN", "starting_structure": "a calculated one from the Open Quantum Materials Database"}, "ground_state": {"method": "r²SCAN", "program": "our DFT code", "energy_above_hull_meV_per_atom": 5, "magnetic_order": "none"}, "notes_on_the_results": {"notes": ["Within 1.5 eV of the Fermi level the density of states, per eV and atom and averaged over about 0.1 eV, is highest (0.35) at −1.40 eV. It stays above half of that from −1.88 to −0.98 eV, which reaches beyond those 1.5 eV. Within 1.5 eV of the Fermi level it is lowest (0.14) at −0.80 eV.", "The rest of the states lies in shells that aren't named, such as most elements' outer s, or in no orbital, as between the atoms. At the Fermi level it is so large that the named shells are a poor description. Most metals' empty p shells aren't projected on, so their neighbours' counts and shares take in part of that weight."]}, "run_times": {"this_property": ["Our DFT code, r²SCAN single point with density of states (8 atoms, 384 k-points, 2,475-point k-mesh for the density of states): 76 s on 4 vCPUs (Intel Xeon)."]}}